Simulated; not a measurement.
{"formula": "NpBr3", "space_group": "Cmcm", "property": "a calculation that gave no result", "of": {"calculation": "the dielectric response"}, "method": {"name": "the dielectric response, for the crystal as relaxed in r²SCAN+rVV10", "program": "dft"}, "notes": ["Perturbation theory here doesn't take r²SCAN+rVV10 with spin. So this calculation moves atoms for the vibrations and the Born charges, and takes the electronic permittivity from HSE06, or failing that from PBEsol. It also repeats the whole in PBEsol, for comparison.", "The remaining notes are on the crystal's structure and ground state.", "A partly filled 5f shell has several states in r²SCAN, and a calculation can end in one that is up to 0.1 eV per atom above the lowest, with another gap and another ranking of the magnetic orders.", "The ground state's moments on neptunium are the spins alone, without the orbital moments that spin–orbit coupling brings. The real moments on neptunium, and their order, may be quite different, or they may vanish.", "r²SCAN puts the filled 5f levels of neptunium too high and the empty ones too low, so the real gap may be much wider than r²SCAN's, as it was by 1.5 to 2 eV in our tests of three dioxides.", "With spin–orbit coupling a gap in r²SCAN+rVV10 is usually too narrow, so it needn't be nearer the real one than the gap without.", "r²SCAN+rVV10 can choose the wrong magnetic order, or give one to a crystal that really has none."], "caution": "The crystal's structure or ground state is in some doubt; see the notes after the results.", "structure": {"cell": {"a": 4.128, "b": 12.625, "c": 9.15}, "sites": [["Np", "4c", 0, 0.2415, 0.25], ["Br", "4c", 0, 0.5786, 0.25], ["Br", "8f", 0, 0.1449, 0.565]], "relaxed_in": "r²SCAN+rVV10", "starting_structure": "a calculated one from the Materials Project"}, "ground_state": {"method": "r²SCAN+rVV10", "program": "dft", "energy_above_hull_meV_per_atom": 8, "magnetic_order": "antiferromagnetic"}, "notes_on_the_results": {"notes": ["The electrons settled in another state.", "The remaining notes are on the crystal's structure and ground state.", "The crystal lies 8 meV per atom above another structure of this formula, a measured one (COD 1536873) in space group P6_3/m.", "In its magnetic order, a distortion shifts atoms by up to 0.02 Å, which is averaged out in the structure that is given."]}, "run_times": {"this_calculation": ["r²SCAN+rVV10 single point with Berry-phase polarisation, 9 runs (16 atoms, 98 k-points, spin-polarised): 3.8 to 15 min each on 16 vCPUs (Intel Xeon), summing to 98 min.", "r²SCAN+rVV10 single point with Berry-phase polarisation, with its SCF unconverged (16 atoms, 98 k-points, spin-polarised): 9.8 min on 16 vCPUs (Intel Xeon).", "Together these used 29 vCPU-hours."]}}